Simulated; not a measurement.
{"formula": "Ba(C2H2O4)(C2O4)·2H2O", "space_group": "C2/c", "property": "orbital make-up of the electronic states", "method": {"name": "r²SCAN+rVV10, with Löwdin's projections of the states", "program": "our DFT code", "known_error": "In our tests on 61 crystals, our DFT code and VASP agreed within 0.05 eV on a centre and 1 point on a share nine times in ten, but another choice of orbitals often changes a share by 10 to 60% of itself, and typically moves a centre by 0.1 eV, or by 0.3 for an early metal's d and 0.7 for a metal's p."}, "notes": ["Our DFT code projects the states on free atoms' orbitals, made orthogonal by Löwdin's method, and our own script averages over energy, so counts and shares are approximate.", "A shell's centre is the mean energy of the middle 80% of its filled states, over all its element's atoms, and its marks are the means around their 10% and 90% points. Its count includes its share of the bonds, so a formally empty shell has one too.", "Energies are from the valence-band top, and states are counted down to −12 eV, or −17 for Ba 5p. A shell may have gaps between its marks, so its centre is a mean and needn't be a level. Weight in a distant band can pull a mark far out, and the centre too.", "The shares of the highest filled and the lowest empty state are means over any states that are degenerate with them. Those within 0.3 eV can differ, since a flatter band nearby can outweigh that state.", "The rest of the states lies in shells that aren't named, such as most elements' outer s, or in no orbital, as between the atoms. Most metals' empty p shells aren't projected on, so their neighbours' counts and shares take in part of that weight.", "The empty d shell of Ba is projected on for the shares, and not for the counts.", "The d shell of Ba is wide enough to take in part of the neighbours' states, so its weight in the filled states can be too high.", "These states are calculated without spin–orbit coupling, which would split Ba 5p.", "The remaining notes are on the crystal's structure and ground state.", "The gap in r²SCAN+rVV10 is typically 20 to 30% too narrow, by our tests."], "caution": "Some of these results are doubtful; see the notes after them.", "structure": {"cell": {"a": 14.295, "b": 5.323, "c": 12.261, "beta": 116.15}, "sites": [["Ba", "4e", 0, 0.1613, 0.25], ["H", "8f", 0.1076, 0.0841, 0.0452], ["H", "8f", 0.1901, 0.2655, 0.8137], ["H", "8f", 0.2324, 0.0814, 0.7489], ["C", "8f", 0.0239, 0.3875, 0.9818], ["C", "8f", 0.2341, 0.1619, 0.5391], ["O", "8f", 0.0111, 0.3575, 0.8776], ["O", "8f", 0.0772, 0.2418, 0.0737], ["O", "8f", 0.1372, 0.1195, 0.4971], ["O", "8f", 0.1881, 0.0896, 0.7901], ["O", "8f", 0.197, 0.4233, 0.3646]], "relaxed_in": "r²SCAN+rVV10", "starting_structure": "a calculated one from the Materials Project"}, "values": {"filled_shells": {"Ba 5p": {"electrons_per_atom": 6.0, "centre_eV": -9.96, "lower_mark_eV": -10.1, "upper_mark_eV": -8.3}, "H 1s": {"electrons_per_atom": 0.4, "centre_eV": -6.87, "lower_mark_eV": -10.1, "upper_mark_eV": -3.5}, "C 2p": {"electrons_per_atom": 1.8, "centre_eV": -6.2, "lower_mark_eV": -10.9, "upper_mark_eV": -2.8}, "O 2p": {"electrons_per_atom": 4.8, "centre_eV": -3.34, "lower_mark_eV": -7.4, "upper_mark_eV": -0.6}}, "shares_within_0.3_eV_of_the_valence_band_top_percent": {"O 2p": 87, "C 2p": 6, "H 1s": 1, "Ba 5d": 1, "the rest": 6}, "shares_within_0.3_eV_of_the_conduction_band_bottom_percent": {"C 2p": 47, "O 2p": 47, "Ba 5d": 1, "the rest": 4}, "shares_of_the_highest_filled_state_percent": {"O 2p": 83, "C 2p": 9, "H 1s": 1, "Ba 5d": 1, "the rest": 7}, "shares_of_the_lowest_empty_state_percent": {"C 2p": 47, "O 2p": 46, "Ba 5d": 3, "the rest": 5}}, "ground_state": {"method": "r²SCAN+rVV10", "program": "our DFT code", "energy_above_hull_meV_per_atom": 49, "magnetic_order": "none"}, "notes_on_the_results": {"notes": ["What a shell has below the lowest energy that is counted, as in the 2s bands of N, O and F, is left out, so its count can be short. That limit may run through a band here, so the marks and centres of H 1s and C 2p may depend on it.", "The highest energy at which Ba 5p holds most of the states is −9.85 eV, and the next band begins 0.30 eV above that."]}, "run_times": {"this_property": ["Our DFT code, r²SCAN+rVV10 single point with density of states, 2 runs (42 atoms, 5×5×5 k-mesh, 12×12×12 k-mesh for the density of states): 2.5 to 3.0 min each on 16 vCPUs (AMD EPYC).", "Of these, the runs added for the analysis of the shells (methods run: r²SCAN+rVV10) used 48 vCPU-minutes.", "Of these, the runs added for the analysis of the band edges (methods run: r²SCAN+rVV10) used 40 vCPU-minutes.", "A calculation may also rest on runs that weren't added for it."]}}